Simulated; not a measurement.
{"formula": "Ca2AlTaO6", "space_group": "P2_1/c", "property": "electric field gradients and quadrupole couplings", "method": {"name": "r²SCAN", "program": "dft", "known_error": "In our tests on 74 crystals, 83 quadrupole couplings of various elements lay typically 10% from the measured ones, and within 25% four times in five, though small ones can be far off."}, "notes": ["The gradients are for atoms at rest. Vzz is the tensor's principal value of largest size. A coupling is the size of eQVzz/h, for the isotope's tabulated quadrupole moment Q (Stone, IAEA, INDC(NDS)-0833, 2021). A site's number counts its element's sites in the structure's order.", "Spin–orbit coupling is left out, which can move the gradients at and beside Ta. In our tests it moved some heavy elements' by next to nothing, and Bi's in Bi₂Se₃ by over half.", "The remaining notes are on the crystal's structure and ground state.", "In a wide-gap oxide of Ti, V, Nb, Ta, Mo or W, the gap in r²SCAN is typically 0 to 15% below the measured edge of absorption, by our tests."], "caution": "Some of these results are doubtful; see the notes after them.", "structure": {"cell": {"a": 5.362, "b": 5.424, "c": 9.298, "beta": 125.08}, "sites": [["Ca", "4e", 0.2416, 0.0359, 0.749], ["Al", "2a", 0, 0, 0], ["Ta", "2d", 0.5, 0, 0.5], ["O", "4e", 0.1707, 0.2174, 0.4628], ["O", "4e", 0.2449, 0.7091, 0.4622], ["O", "4e", 0.317, 0.0162, 0.2451]], "relaxed_in": "r²SCAN", "starting_structure": "a calculated one from the Open Quantum Materials Database"}, "values": {"sites": {"Ca": {"Vzz_1e21_V_per_m2": -2.04, "asymmetry": 0.59, "isotope": "43Ca", "quadrupole_coupling_size_MHz": 2.01, "highest_NQR_line_MHz": 0.416}, "Al": {"Vzz_1e21_V_per_m2": -0.148, "asymmetry": 0.6, "Vzz_axis": "at 18° to its shortest bond (to O)", "isotope": "27Al", "quadrupole_coupling_size_MHz": 0.524, "highest_NQR_line_MHz": 0.148}, "Ta": {"Vzz_1e21_V_per_m2": 2.45, "asymmetry": 0.94, "isotope": "181Ta", "quadrupole_coupling_size_MHz": 188, "highest_NQR_line_MHz": 36.4}, "O1": {"Vzz_1e21_V_per_m2": 2.03, "asymmetry": 0.83, "isotope": "17O", "quadrupole_coupling_size_MHz": 1.26, "highest_NQR_line_MHz": 0.342}, "O2": {"Vzz_1e21_V_per_m2": 2.07, "asymmetry": 0.79, "isotope": "17O", "quadrupole_coupling_size_MHz": 1.28, "highest_NQR_line_MHz": 0.352}, "O3": {"Vzz_1e21_V_per_m2": 2.14, "asymmetry": 0.44, "isotope": "17O", "quadrupole_coupling_size_MHz": 1.33, "highest_NQR_line_MHz": 0.384}}}, "ground_state": {"method": "r²SCAN", "program": "dft", "energy_above_hull_meV_per_atom": 0, "magnetic_order": "none"}, "notes_on_the_results": {"notes": ["By Löwdin's projections, Al's p orbital along the axis of Vzz holds 0.46 electrons, and the two across it 0.45 each on average. These counts move charge from anions to cations, so they compare only between sites with like neighbours, and to about 0.03 electron. So small an imbalance says little about the gradient.", "Where the asymmetry is near 1, Vzz's sign and axis say little."]}, "run_times": {"this_property": ["r²SCAN single point with electric field gradients (20 atoms, 200 k-points): 15 s on 16 vCPUs (Intel Xeon).", "r²SCAN single point (20 atoms, 200 k-points): 11 s on 16 vCPUs (AMD EPYC).", "Together these used 6.9 vCPU-minutes."]}}